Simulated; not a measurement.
{"formula": "MnVWO6", "space_group": "P-1", "property": "magnetic ground state among collinear orders", "method": {"name": "r²SCAN+U (U = 1.7 eV on Mn, 1 eV on V and 3 eV on W)", "program": "dft", "known_error": "On oxides and halides with a U in our tests, it told rightly whether a magnet has a net moment or is an antiferromagnet in 158 of 184, missed measured ordered moments by 0.3 μB on average, and gave an order to 10 of 11 that really have none. Its competing phases and elements may have used any of our builds. Put on one zero, their energies agreed within 0.13 meV per atom in nine of ten, but about one magnetic run in fifty ended in another state."}, "notes": ["The moments are spins alone, and a site's is that within a sphere whose radius is about 0.4 of its atom's shortest bond.", "A label such as Mn2 counts that element's sites, in the structure's order.", "The values with spin–orbit coupling rest on a further run, with no atom moved and the spins started along c. All the others leave it out.", "In our tests on oxides, the gap in r²SCAN with a U missed measured ones by 0.5 eV on average, and was about as often too wide as too narrow.", "With a U, an order of the d orbitals can distort a crystal far more than it really does."], "caution": "Some of these results are doubtful; see the notes after them.", "structure": {"cell": {"a": 4.98, "b": 5.038, "c": 9.235, "alpha": 90.3, "beta": 90.58, "gamma": 119.05}, "sites": [["Mn", "1a", 0, 0, 0], ["Mn", "1b", 0, 0, 0.5], ["V", "2i", 0.3302, 0.6701, 0.2309], ["W", "2i", 0.3432, 0.6807, 0.7356], ["O", "2i", 0.0027, 0.3516, 0.3613], ["O", "2i", 0.0076, 0.6412, 0.1377], ["O", "2i", 0.3479, 0.9972, 0.8639], ["O", "2i", 0.355, 0.3594, 0.6387], ["O", "2i", 0.3608, 0.0007, 0.3667], ["O", "2i", 0.3688, 0.3503, 0.1339]], "relaxed_in": "r²SCAN+U (U = 1.7 eV on Mn, 1 eV on V and 3 eV on W)", "starting_structure": "a calculated one from the Alexandria database"}, "values": {"magnetic_order": "antiferromagnetic", "kind_of_order_is_decided_in_this_method": true, "net_moment_μB_per_formula_unit": 0.0, "site_moments_μB": {"Mn2": [4.26, -4.26], "Mn1": [4.2, -4.2], "V": [0.77, -0.77], "O2": [0.06, -0.06]}, "with_spin_orbit": {"sizes_of_spin_moments_μB": {"Mn": 4.23, "V": 0.77}}, "without_it_on_the_same_k_points": {"sizes_of_spin_moments_μB": {"Mn": 4.23, "V": 0.77}}, "list_of_orders": [{"order": "the ground state's order (spins opposed in 1/4 of the Mn–V pairs at 3.67 Å, 3/4 at 3.71 Å and 1/4 at 3.74 Å)", "energy_meV_per_magnetic_atom": -5.8}, {"order": "spins opposed in 1/4 of the Mn–V pairs at 3.67 Å, 3/4 at 3.71 Å and 3/4 at 3.74 Å", "energy_meV_per_magnetic_atom": -4.0}, {"order": "parallel spins", "energy_meV_per_magnetic_atom": 0}, {"order": "spins opposed in 1/4 of the Mn–V pairs at 3.67 Å, 1/4 at 3.71 Å and 1/4 at 3.74 Å", "energy_meV_per_magnetic_atom": 0.3}, {"order": "spins opposed in all of the Mn–V pairs at 3.67 Å, all at 3.71 Å and none at 3.74 Å", "energy_meV_per_magnetic_atom": 0.9}, {"order": "Mn opposed to V (spins opposed in all of the Mn–V pairs at 3.67 Å, all at 3.71 Å and all at 3.74 Å)", "energy_meV_per_magnetic_atom": 6.0}]}, "ground_state": {"method": "r²SCAN+U", "program": "dft", "energy_above_hull_meV_per_atom": 65}, "notes_on_the_results": {"notes": ["By their coarse meshes of k-points, the list's energies can be several meV off.", "The crystal's relaxation began in space group P-31c with 18 atoms in the primitive cell, and didn't keep that symmetry.", "Spins are parallel out to 3.55 Å, and opposed in half of the Mn1–V pairs at 3.63 Å and in half of the Mn2–V pairs at 3.80 Å. The spins form (1 0 −1) layers 2.0 Å apart, two up and two down.", "This is the lowest state found from 17 collinear starts. The list's distances and energies, per Mn or V atom, are from rougher runs with fewer k-points, on the structure to which parallel spins first relaxed. With the two compared states relaxed and with the full k-points, this state lies 11.6 meV per Mn or V atom below parallel spins. The list leaves out further states, from +0.6 up.", "Parallel spins gain 16.6 meV per Mn or V atom by a distortion that changes the crystal's symmetry, to which an opposed order led, and the comparison allows for that.", "The electrons with a U may settle in several states, and this is the lowest that a search found in this cell. The orbitals with a U have less symmetry than the starting structure, and the atoms were free to follow. A run that starts from free atoms' orbitals, with high parallel spins, ends instead in a metal. That lies 17 meV per atom above the lowest state that a search of the orbitals finds, with both on a starting guess that a learned potential had relaxed and DFT hadn't."]}}